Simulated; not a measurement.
{"formula": "AgAu2In2", "space_group": "Pmmn", "property": "Mössbauer parameters", "of": {"nucleus": "197Au"}, "method": {"name": "r²SCAN", "program": "dft", "known_error": "Those of linear gold(I) were 11 to 38% too small, and those of square-planar gold(III) up to 1.9 mm/s off, most of all where the measured one is near zero."}, "notes": ["Spin–orbit coupling is left out, which can move the gradients at and beside Au and In. In our tests it moved some heavy elements' by next to nothing, and Bi's in Bi₂Se₃ by over half.", "The line was fitted to shifts from −1.47 to +2.45 mm/s, so one outside that range may be further off."], "caution": "Some of these results are doubtful; see the notes after them.", "values": {"sites": {"Au1": {"isomer_shift_mm_per_s": null, "quadrupole_splitting_mm_per_s": -0.35, "Vzz_1e21_V_per_m2": -3.31, "asymmetry": 0.06, "Vzz_axis": "along b"}, "Au2": {"isomer_shift_mm_per_s": null, "quadrupole_splitting_mm_per_s": 0.1}}}, "structure": {"origin_choice": 2, "cell": {"a": 4.566, "b": 4.646, "c": 9.937}, "sites": [["Ag", "2a", 0.25, 0.25, 0.1768], ["Au", "2b", 0.25, 0.75, 0.3415], ["Au", "2b", 0.25, 0.75, 0.9968], ["In", "2a", 0.25, 0.25, 0.4901], ["In", "2a", 0.25, 0.25, 0.826]], "relaxed_in": "r²SCAN", "starting_structure": "a calculated one from the Alexandria database"}, "ground_state": {"method": "r²SCAN", "program": "dft", "energy_above_hull_meV_per_atom": 31, "magnetic_order": "none"}, "notes_on_the_results": {"notes": ["The parameters are for atoms at rest. Velocities are for the γ ray of 77.3 keV. The splitting has the sign of eQVzz, for the ground level's tabulated quadrupole moment Q of +547 mb (Stone, IAEA, INDC(NDS)-0833, 2021). A site's number counts its element's sites in the structure's order.", "At Au1 the isomer shift comes out as +3.48 mm/s.", "At Au1, a coarser mesh of k-points changes the quadrupole splitting by 0.04 mm/s.", "At Au2 the isomer shift comes out as +1.90 mm/s.", "At Au2, a coarser mesh of k-points changes the quadrupole splitting by 0.04 mm/s.", "So its gradient, in 10²¹ V/m², isn't given as a value: Vzz = +0.80 along a and η = 0.91.", "By Löwdin's projections in the DFT code, Au1's d orbitals hold 9.63 electrons, and dxy + dx²−y² − (dxz + dyz)/2 − dz² is −0.02, with z along the axis of Vzz; Au2's d orbitals hold 9.72 electrons, and dxy + dx²−y² − (dxz + dyz)/2 − dz² is 0.00, with z along the axis of Vzz. These counts move charge from anions to cations, so they compare only between sites with like neighbours, and to about 0.03 electron. A positive imbalance makes Vzz more positive, but uneven p orbitals, which aren't counted, often outweigh it.", "The isomer shift is against a source in Pt, from the density at the nucleus by a straight line that is fitted to the measured shifts of 12 sites. It misses those by nearly a fifth of their range, so the shift isn't given as a value."]}, "run_times": {"this_property": ["r²SCAN single point with electric field gradients (10 atoms, 1,890 k-points): 27 s on 16 vCPUs (Intel Xeon).", "r²SCAN single point with electric field gradients on a coarser k-mesh as a check (10 atoms, 880 k-points): 43 s on 4 vCPUs (Intel Xeon).", "r²SCAN single point (10 atoms, 432 k-points): 43 s on 4 vCPUs (AMD EPYC).", "Together these used 13 vCPU-minutes."]}}